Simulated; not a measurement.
{"formula": "SiP", "space_group": "Cmc2_1", "property": "the gap's shift by zero-point motion and by warming, and its slope", "method": {"name": "the gap with temperature, starting from the crystal as relaxed in r²SCAN+rVV10", "program": "VASP 6.6.1; our DFT code; the learned potential PET-OMAD", "settings": {"functional": "r2SCAN"}, "run_in": "r²SCAN", "in_general": "Second-order perturbation theory (Allen, Heine and Cardona, non-adiabatic) shifts the ground state's band edges by PBEsol's or r²SCAN's harmonic phonons, corrected for long polar waves. Thermal expansion comes from a learned potential, which relaxes the crystal itself, and its effect from the ground state's method. Anharmonicity, spin–orbit coupling and excitons are omitted. PBE's zero-point shifts mostly lie within 25% of measured ones (Miglio and others, 2020), and slopes are usually too gentle. A run that names no functional takes r²SCAN where the tool allows that for the crystal, and otherwise PBEsol. In our tests on 15 crystals, r²SCAN's zero-point shifts were 40% over measured ones at the median. PBEsol's shifts are ABINIT's or Quantum ESPRESSO 7.5's, with our own pseudopotentials. r²SCAN's are VASP's, from displaced supercells. Our scripts join the sums and work out α, the expansion, supercells' force constants and, outside ABINIT, the longest waves."}, "structure": {"cell": {"a": 3.518, "b": 20.508, "c": 13.827}, "sites": [["Si", "4a", 0, 0.0599, 0], ["Si", "4a", 0, 0.1707, 0.0416], ["Si", "4a", 0, 0.2021, 0.6129], ["Si", "4a", 0, 0.205, 0.4438], ["Si", "4a", 0, 0.4326, 0.9288], ["Si", "4a", 0, 0.4356, 0.0981], ["P", "4a", 0, 0.0004, 0.6401], ["P", "4a", 0, 0.1138, 0.3521], ["P", "4a", 0, 0.2311, 0.9018], ["P", "4a", 0, 0.3106, 0.6423], ["P", "4a", 0, 0.3444, 0.1897], ["P", "4a", 0, 0.4589, 0.3993]], "relaxed_in": "r²SCAN+rVV10", "starting_structure": "a measured one from the Crystallography Open Database"}, "values": {"zero-point_shift_of_the_gap_with_r²SCAN's_phonons_in_meV": null, "shift_of_the_gap_at_300_K_from_the_static_crystal's_with_r²SCAN's_phonons_in_meV": null, "change_of_the_gap_with_temperature_near_300_K_with_r²SCAN's_phonons_in_meV/K": null, "change_of_the_gap_with_temperature_near_300_K_at_a_fixed_lattice_with_r²SCAN's_phonons_in_meV/K": -0.33, "zero-point_shift_of_the_gap_at_a_fixed_lattice_with_r²SCAN's_phonons_in_meV": -90, "shift_of_the_gap_at_300_K_at_a_fixed_lattice_with_r²SCAN's_phonons_in_meV": -150, "band_gap_at_300_K_with_r²SCAN's_phonons_in_eV": null, "Fröhlich_coupling_α_of_the_more_strongly_coupled_carrier_with_r²SCAN's_phonons": 0.2}, "notes_on_the_results": {"notes": ["The gap with temperature, by the non-adiabatic theory of Allen, Heine and Cardona in VASP, with r²SCAN's electrons and harmonic phonons in the ground state's own cell. Relaxed again in this calculation, the atoms move by up to 0.01 Å. Between the ground state's band edges this calculation has a gap of 1.46 eV.", "At a fixed lattice, zero-point motion moves the valence edge (at a point near k = (0.07, 0.11, 0)) by +37 meV and the conduction edge (at a point near k = (0.36, 0.93, 0)) by −54, and so the gap by −90. At 300 K these are +64, −87 and −150 meV.", "For comparison, the long-range field of polar phonons alone would bind a hole by 9 meV (α = 0.16, with ⟨√m⟩² = 1 electron masses), and an electron by 7 meV (α = 0.13, with ⟨√m⟩² = 0.65 electron masses). That is Fröhlich's αħω, with ε∞ = 8.5, ε₀ = 9.3 and a mean polar phonon of 53 meV. The Born charges and ε∞ are by perturbation theory in our DFT code, with r²SCAN.", "The phonons' mean energy is 40 meV. The atoms' root mean square displacements along one axis at 0 and 300 K are, in pm: Si 4.9 and 9.3; P 5.0 and 9.5.", "The thermal expansion is by the quasi-harmonic approximation to first order, in the learned potential PET-OMAD, on a structure that the potential relaxed and DFT didn't. Put on the ground state's own cell, it changes the volume by +0.31% at 0 K and +0.54% at 300 K, by which temperature it has changed a by +0.22%, b by +0.24% and c by +0.08%. In r²SCAN+rVV10 that moves the gap by −3 and +3 meV, with a slope of +0.018 meV/K near 300 K. That expansion may be far off, as the learned potential that gives it has no dispersion, which layers, chains and molecules need.", "At a fixed lattice, the gap changes by −0.330 meV/K near 300 K. With the expansion's −3 and +3 meV, its shifts at 0 and 300 K would be −94 and −147 meV, with a slope of −0.312 meV/K, but those totals count as no value.", "The phonons were calculated in one supercell, of 144 atoms and with one wave vector for its electrons, and interpolated to a mesh of 22×22×6, with a correction for longer polar waves. Halving that mesh moves the shifts at 0 and 300 K by 4 and 2 meV, and the slope by 0.01 meV/K."]}, "run_times": {"this_calculation": ["Our DFT code, r²SCAN single point (24 atoms, 40 k-points): 24 s on 4 vCPUs (Intel Xeon).", "Our DFT code, r²SCAN DFPT permittivity and Born charges with their ground state (24 atoms, 40 k-points, 80-point k-mesh for the field's response in a reduced basis): 1.9 min on 16 vCPUs (AMD EPYC).", "The learned potential PET-OMAD, relaxation, and quasi-harmonic phonons in supercells (24-atom unit cell): 5.5 min on 4 vCPUs (Intel Xeon).", "Our DFT code, r²SCAN+rVV10 single point, 4 runs (24 atoms, 135 k-points): 13 to 25 s each on 16 vCPUs, summing to 71 s.", "Our DFT code, r²SCAN+rVV10 single point with band energies, 7 runs (24 atoms, 20 k-points): from 8 s (bands at 15 k-points) to 37 s (bands at 58 k-points) on 16 vCPUs, summing to 2.4 min.", "Our DFT code, r²SCAN+rVV10 single point with band energies, 2 runs (24 atoms, 20 k-points, bands at 1 k-point): 33 to 36 s each on 4 vCPUs (Intel Xeon)."]}}